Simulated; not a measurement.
{"formula": "La2Ni15Al2", "space_group": "R-3m", "property": "plasma frequency and Fermi velocity", "method": {"name": "r²SCAN", "program": "The DFT code and BoltzTraP2 26.3.1", "known_error": "In our tests on 28 metals, its plasma frequencies missed the measured ones by 13% in the median and were mostly too high, most of all in the magnets Fe and FeSn, at 1.7 and 2.6 times the measured."}, "notes": ["BoltzTraP2 interpolated the bands from 2128 irreducible k-points. The sums over the Fermi surface are at 300 K, without spin–orbit coupling. The plasma frequency is Drude's, unscreened. All electrons are taken to have one mean free path λ, which isn't calculated. Correlations that make electrons heavier are left out.", "These are the figures of the magnetic order that is given, and can change much with that order."], "caution": "The crystal's structure or ground state is in some doubt; see the notes after the results.", "values": {"plasma_frequency_eV": 2.63, "rms_fermi_velocity_1e5_m_per_s": 1.99, "resistivity_times_mean_free_path_1e-16_ohm_m2": 17.0, "lowest_plasma_frequency_eV": 2.51, "highest_plasma_frequency_eV": 2.86, "resistivity_times_mean_free_path_along_best_axis_1e-16_ohm_m2": 13.6, "resistivity_times_mean_free_path_along_worst_axis_1e-16_ohm_m2": 19.5, "spin_polarisation_of_current_percent": 44}, "structure": {"cell": {"a": 8.351, "c": 12.322}, "sites": [["La", "6c", 0, 0, 0.3518], ["Ni", "9d", 0.5, 0, 0.5], ["Ni", "18f", 0.2875, 0, 0], ["Ni", "18h", 0.1626, 0.8374, 0.1768], ["Al", "6c", 0, 0, 0.1023]], "relaxed_in": "r²SCAN", "starting_structure": "a calculated one from the Alexandria database"}, "ground_state": {"method": "r²SCAN", "program": "dft", "energy_above_hull_meV_per_atom": 79, "magnetic_order": "ferromagnetic"}, "notes_on_the_results": {"notes": ["The plasma frequency is 2.51 eV in the ab plane and 2.86 along c, with a root mean square of 2.63.", "The resistivity times λ is 19.5 × 10⁻¹⁶ Ω m² in the ab plane and 13.6 along c, with a harmonic mean of 17.0.", "The mean plasma frequency is 2.23 eV for the majority spin and 1.40 eV for the minority spin, which add in squares. In these sums the two spins have 0.27 and 0.61 states per eV and atom, with root-mean-square velocities of 3.06 and 1.27 × 10⁵ m/s. With one relaxation time, the current's spin polarisation is 44%, in favour of the majority spin.", "The remaining notes are on the crystal's structure and ground state.", "DFT often gives a metal weak moments that the real one lacks, so this one's may not be real."]}, "run_times": {"this_property": ["r²SCAN single point with band energies, 24 runs (19 atoms, 400 k-points, spin-polarised): from 50 s (bands at 160 k-points) to 2.1 min (bands at 236 k-points) on 16 vCPUs, summing to 36 min.", "BoltzTraP2, band interpolation and Boltzmann transport, 5 runs (19 atoms, 24 bands): from 7 s (100 irreducible k-points) to 46 s (2,128 irreducible k-points) on 4 vCPUs (AMD EPYC), summing to 89 s.", "Together these used 9.6 vCPU-hours."]}}